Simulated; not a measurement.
{"step": "MoH2Cp2* + H* → MoH2(Cp)* + CpH*", "abbreviations": {"CpH": "cyclopentadiene, C5H6", "Cp": "cyclopentadienyl, C5H5"}, "face": "tetragonal MoSi₂(110)", "about": "Part of a network of reactions for the thermal atomic layer deposition of MoSi2 on itself. The slab was cut from the crystal at rev-vdW-DF2's lattice (a = 3.215, c = 7.867 Å), and is 6.8 Å thick, with its lowest 50% of atoms held and Mo and Si outermost. In rev-vdW-DF2 its surface energy is 8% above that of the lowest face that was tried, (112), at chemical potentials midway between those of the film's equilibria with its two neighbouring solids. In rev-vdW-DF2's tests of this slab with Cl, CO and an adatom, a finer k-mesh than the energies' moved an energy of adsorption by up to 0.005 eV (0.2%), a wider cell (where the site was the same) by 0.007 eV (0.3%), and more held layers by 0.04 eV (2.1%), where the percentages are of those energies' mean size. The film is taken to be this form of the crystal, though it may grow in another, or be amorphous.", "method": "Plane-wave PAW DFT in our DFT code. rev-vdW-DF2 made the structures and vibrations, from starts that learned potentials proposed, and r²SCAN+rVV10, optB88-vdW and RPBE are single points on those structures. optB88-vdW is close kin to rev-vdW-DF2, so their agreement shows little, and RPBE has no dispersion, so it binds large fragments too weakly. A star marks what is adsorbed. Each fragment is alone in its cell on a clean face, where a film that grows is crowded and rough. Energies are electronic, with no zero-point energy unless they say so. The slab is Mo36Si72, with its lowest 54 atoms held, in a cell of 1.61 nm² by 25 Å, with a dipole correction. Its k-mesh is 2×2 shifted for structures and 3×3 shifted for energies, which are extrapolated from a Gaussian smearing of 0.2 eV. Each energy had a search for lower electronic states. rev-vdW-DF2's also tested for a magnet, and the other methods have spin only where it found one. Wavenumbers are with the slab held still, so by the reduced mass the stretch of a bond to one of its atoms is too low, by up to about half where that atom is much the lighter. Reactants and products are each at their lowest found, and apart, from runs that aren't among those timed here. For a metal complex that any cycle doses, a whole silane, H2, O2, O3 and N2O, that is only among the forms in which it lands from the gas. Atoms count as bonded within 1.22 times the sum of their covalent radii plus 0.1 Å, and hollows of different stacking aren't told apart.", "search": "The learned potential PET-MAD began 32 scans, and refined the lowest, which it also tried at 24 other places. Another learned potential climbed from 32 copies of the lowest tops. DFT tried 2 of the lowest paths, and a lower one may exist. Moves between sites and conformers are taken to be faster than the step. One calculator jumped between all these structures, which is the likely cause of any warning on its trajectory's energy.", "known_errors": ["Against 15 barriers of small molecules on Ru, Rh, Ir and NiAl, derived from measurements (three are those of functionals that match molecular beams, one of them RPBE), the mean absolute error was 0.41 eV (46% of the mean size) in rev-vdW-DF2, 0.50 (55%) in r²SCAN+rVV10, 0.35 (39%) in optB88-vdW and 0.16 (18%) in RPBE. On average rev-vdW-DF2 put the 7 from the gas 0.56 eV (77%) too low, the 5 splittings on the surface 0.29 eV (31%) too low and the 3 recombinations 0.28 eV (22%) too high. In rev-vdW-DF2, 29 differences between them of over 0.2 eV (0.87 on average) were 58% off, and 86% had the right sign. So rev-vdW-DF2 missed our pass mark (0.2 eV and 25%, with differences under 50% off and 85% right in sign). RPBE met it. Trends between faces are barely tested. No measured case had a halogen, a precursor or a large ligand, or was on Mo or a silicide.", "In all 26 whole reactions that were checked against tabulated enthalpies (of metal halides, carbonyls and RuO₄), all four methods put the way from the gaseous precursor to the film too far uphill, by a mean 1.6 to 1.9 eV a molecule (47% to 57% of the mean size). Their spread doesn't show this error, and how it's shared among the steps is unknown.", "A random 162 steps were searched again on PET-MAD alone, about three times as hard and from another seed. In rev-vdW-DF2 its top was over 0.1 eV lower (about 14% of a typical barrier) in 24, and that much higher in 11. Only 10 of the lower ones were converged saddles that lead to the products, and those were at most 0.5 eV lower.", "As a test of the program alone, VASP made r²SCAN+rVV10 single points on the same structures for 1099 steps of smaller fragments without spin. Its barriers differed from our DFT code's by a mean 0.004 eV (0.6% of their mean size), and by at most 0.03."], "outcome": "On the lowest proposed path DFT couldn't converge this step's saddle, so the barrier is only an estimate, which may be too high or too low. The top is no stationary point: DFT relaxed it with its reacting coordinates held where PET-MAD's path was highest, and with springs on any other bond within the adsorbate that was about to part. ", "reaction_energy_eV": {"rev-vdW-DF2": -0.67, "r²SCAN+rVV10": -0.89, "optB88-vdW": -0.53, "RPBE": -0.66, "range": "0.36 eV, 52% of their mean size (0.36 eV without RPBE)", "signs": "agree"}, "in_rev-vdW-DF2": {"apart": {"MoH2Cp2*": "Mo to 2 Mo and 2 Si; C to 1 Mo (×2); H to 1 Mo (×2)", "H*": "H to 1 Mo", "MoH2(Cp)*": "Mo to 2 Mo and 2 Si; C to 1 Mo; H to 1 Mo (×2)", "CpH*": "C to 1 Si (×2); C to 1 Mo (×2)"}, "at_the_top": {"bonds_to_the_slab_Å": {"Mo1–Si(s)": [2.42, 2.58], "Mo1–Mo(s)": [3.04, 3.09], "C14–Mo(s)": [2.64], "C16–Mo(s)": [2.66], "H22–Mo(s)": [1.93], "H23–Mo(s)": [1.97], "H24–Mo(s)": [1.97]}, "own_bonds_Å": {"Mo1–C2": 2.3, "Mo1–C4": 2.36, "C2–C4": 1.43, "Mo1–C6": 2.41, "C4–C6": 1.42, "Mo1–C8": 2.35, "C6–C8": 1.42, "Mo1–C10": 2.3, "C2–C10": 1.43, "C8–C10": 1.43, "C12–C14": 1.45, "C14–C16": 1.49, "C16–C18": 1.48, "C12–C20": 1.45, "C18–C20": 1.36, "Mo1–H22": 1.84, "Mo1–H23": 1.84, "C16–H24": 1.16}, "bader_charge_e": -0.48, "bader_charges_e": {"Mo1": 0.91, "C2": -0.13, "C4": -0.11, "C6": -0.11, "C8": -0.11, "C10": -0.13, "C12": -0.14, "C14": -0.15, "C16": -0.04, "C18": -0.06, "C20": -0.02}, "work_function_eV": {"clean": 4.45, "with_it": 3.9}, "d_band_centre_of_the_bonded_atoms_when_clean_eV": -0.11, "largest_move_of_a_slab_atom_Å": 0.16, "wavenumbers_cm-1": "115i 46 61 73 91 108 131 139 146 149 192 254 307 327 337 340 535 549 565 573 600 621 664 749 769 778 788 794 798 809 827 846 868 877 892 941 945 969 993 1018 1020 1029 1039 1047 1061 1094 1107 1133 1204 1223 1257 1263 1288 1342 1350 1355 1362 1391 1407 1424 1511 2250 2904 2914 3060 3086 3114 3134 3139 3141 3149 3168"}}, "notes": ["Whatever has over nine atoms other than H is in a wider cell than the rest. Each energy is taken against its own cell's clean slab."], "run_times": ["a search for a fragment's poses with the learned potential PET-MAD (131 atoms): 2,233 s on 16 vCPUs (AMD EPYC).", "a search for a step's saddles with the learned potential PET-MAD (132 atoms): 5,783 s on 16 vCPUs (Intel Xeon).", "rev-vdW-DF2 search for a saddle and its ends in our DFT code, with the learned potential PET-MAD choosing the steps, 2 runs (132 atoms): 2,208 to 10,295 s each on 16 vCPUs (Intel Xeon).", "rev-vdW-DF2 relaxation of a slab in our DFT code (108 atoms): 53 s on 16 vCPUs (Intel Xeon).", "rev-vdW-DF2 single point on a slab in our DFT code, with a search for lower electronic states, 3 runs (108 to 132 atoms): 39 to 999 s each on 16 vCPUs (AMD EPYC, Intel Xeon).", "r²SCAN+rVV10 single point on a slab in our DFT code, with a search for lower electronic states, 2 runs (108 to 132 atoms): 594 to 603 s each on 16 vCPUs (Intel Xeon).", "optB88-vdW single point on a slab in our DFT code, with a search for lower electronic states, 2 runs (108 to 132 atoms): 76 to 77 s each on 16 vCPUs (AMD EPYC).", "RPBE single point on a slab in our DFT code, with a search for lower electronic states, 2 runs (108 to 132 atoms): 87 to 95 s each on 16 vCPUs (AMD EPYC, Intel Xeon).", "searches for saddles and their ends with a learned potential, and not DFT (132 atoms): 23 s on one shared H100.", "rev-vdW-DF2 force constants of an adsorbate by finite differences in our DFT code, 4 runs (132 atoms): 773 to 1,269 s each on 16 vCPUs (AMD EPYC, Intel Xeon)."]}